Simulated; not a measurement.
{"formula": "Nd10OSe14", "space_group": "I4_1/acd", "property": "a calculation that gave no result", "of": "the gap and the moments in a hybrid functional", "method": {"name": "a hybrid functional, starting from the crystal as relaxed in r²SCAN+rVV10", "program": "The DFT code for the ground state", "settings": {"hybrid": "B3LYP"}, "in_general": "Bands and any moments are made self-consistent in the hybrid from the ground state's magnetic order, with atoms held and without spin–orbit coupling. The less a crystal screens, the more exact exchange it needs. In our tests against 125 nonmagnetic solids' measured gaps, HSE06 was mostly nearer where PBE0 gave under 5 eV, which averaged 0.5 too wide. PBE0 was nearer above. Beyond 6.5 eV both fell short. The DFT code gives the levels and the moments, and our own scripts find the band edges among them.", "caveats": ["Our PAW files hold the 4f electrons of Nd in the core, as those of a trivalent ion, so its 4f moments and levels are left out unless a method treats that shell by name."]}, "notes": ["Its times may leave out other runs that it had begun."], "structure": {"origin_choice": 2, "cell": {"a": 15.652, "c": 20.69}, "sites": [["Nd", "16f", 0.1336, 0.3836, 0.125], ["Nd", "32g", 0.0048, 0.1209, 0.8097], ["Nd", "32g", 0.1298, 0.0271, 0.0474], ["O", "8a", 0, 0.25, 0.375], ["Se", "16e", 0.3541, 0, 0.25], ["Se", "32g", 0.0225, 0.1185, 0.5024], ["Se", "32g", 0.0386, 0.0705, 0.1717], ["Se", "32g", 0.1566, 0.0713, 0.9071]], "relaxed_in": "r²SCAN+rVV10", "starting_structure": "a measured one from the Crystallography Open Database"}, "notes_on_the_results": {"notes": ["For this cell, the quick way to the hybrid's levels needs more memory than its run had here, and the other way might outlast the hours that it's given."]}, "run_times": {"this_calculation": ["The DFT code, check of an input that wasn't run, unfinished, 2 runs: 10 to 13 s each on 32 vCPUs (AMD EPYC)."]}}